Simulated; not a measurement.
{"material": "P4/mmm BaNb₇O₉(001) on P6₃/mmc Cr₂AlC(10-10)", "family": "joints between two conductors", "design": {"substrate": "Cr2AlC", "film": "BaNb7O9", "fit": 1}, "method": "One abrupt interface between two stoichiometric slabs in vacuum, at 0 K, with the film strained to the substrate. Indices are on the axes of each space group's standard setting. Each crystal was relaxed beforehand in r²SCAN+rVV10 in VASP. The learned potential PET-MAD ranked its faces and endings, and with D3 chose the arrangement, and but for magnetic metals and some other magnets set the film's thinning and inner displacements and each slab's far face, which DFT holds as they are. r²SCAN+rVV10 in our DFT code (PAW, 480 eV, dipole correction) relaxed up to 6 Å on each side of the interface, and the same atoms of each slab alone, for up to three pairs of endings. The values are those of the pair with the highest work of separation less the cost of its two cuts, which is the potential's less what the bare slabs gain in DFT.", "check_against_measurements": {"summary": "The works were compared with published values for 30 pairs. The 6 pairs of solid elements, whose values rest on estimated surface energies, were 0.27 J/m² off (root mean square), but the 24 of a metal on a carbide, nitride or boride, mostly measured as liquid drops and then raised by 28% (the median by which the solid metals' calculated surface energies exceed their liquids' measured surface tensions), were 1.3 J/m² too high on average, and their differences hardly beat predicting none (1.15 against 1.26 J/m²). The work functions of 41 faces, nearly all of elements, were 0.31 eV off, and 0.11 eV too low on average. Works between other compounds, and the distance, are unchecked. About a fifth of the library was added after this comparison: most of its magnets, ordered alloys and semimetals, every crystal of over 24 atoms, and those with Pr, Nd or a noble gas.", "properties": {"work of separation": {"bar": "missed, with an error in a change of 1.18 J/m², against a bar of 0.45 and 1.44 for predicting no change", "least_change_taken_as_resolved": "1.45 J/m²"}, "contact potential": {"bar": "missed, with an error in a change of 0.41 eV, against a bar of 0.30 and 0.82 for predicting no change", "least_change_taken_as_resolved": "0.45 eV"}}}, "warnings": ["Cr₂AlC is taken to have no magnetic order, and so has no spin here, whether or not r²SCAN would give it a moment.", "Nothing tests how far the two crystals would react in time, or whether this interface could be grown. Other faces, endings or oxygen contents can give very different values."], "substrate": {"formula": "Cr2AlC", "space_group": "P6_3/mmc", "lattice_lengths_A": [2.824, 2.824, 12.603], "face": "(10-10)", "cells_in_the_ending": 1, "outer_planes_before_relaxing": "Al, Cr₂ at 0.8 Å, C₂ at 1.6 Å, Cr₂Al at 2.4 Å", "on_the_relaxed_bare_face": "each element's outermost atom lies at a depth of 0.0 Å for Al, 1.0 Å for Cr and 1.4 Å for C", "bare_work_function_eV": 4.44}, "film": {"formula": "BaNb7O9", "space_group": "P4/mmm", "lattice_lengths_A": [4.191, 4.191, 12.408], "face": "(001)", "cells_in_the_ending": 1, "outer_planes_before_relaxing": "NbO₂, Nb₂O at 2.1 Å", "on_the_relaxed_bare_face": "each element's outermost atom lies at a depth of 0.0 Å for O, 0.1 Å for Nb and 10.2 Å for Ba", "note": "The lattice lengths are the unstrained crystal's, and the bare levels the strained film's.", "bare_work_function_eV": 3.08}, "fit": "6 cells of BaNb₇O₉(001) on 3 of Cr₂AlC(10-10), with [100] along [1-210], in 106.8 Å² and 222 atoms; the film is strained by +1.1% and +0.2% in the plane and −0.2% along its normal", "values": {"work_of_separation_J_per_m2": 1.07, "shortest_distance_across_A": 1.81, "contact_potential_eV": -1.36}, "standard_errors": {}, "definitions": {"work_of_separation_J_per_m2": "The energy to part the interface into two relaxed slabs, with the film still strained.", "shortest_distance_across_A": "The shortest distance between an atom of the substrate and one of the film.", "contact_potential_eV": "The film's work function less the substrate's, on the bare faces that join."}, "search": ["the learned potential PET-MAD, with D3's dispersion, relaxed 32 placings of 2 pairs of endings, and has a work of separation of 1.19 J/m² for this one", "Cr₂AlC ends, before relaxing and in one cell of its face, in Al, Cr₂ at 0.8 Å, C₂ at 1.6 Å, Cr₂Al at 2.4 Å", "BaNb₇O₉ ends, before relaxing and in one cell of its face, in NbO₂, Nb₂O at 2.1 Å"], "other_endings": ["in the same DFT with BaNb₇O₉ ending in BaO, NbO₂ at 2.0 Å, which ranks 0.08 J/m² behind: contact potential −3.17 eV and work of separation 0.99 J/m², with a bare work function of 1.27 eV for BaNb₇O₉ and O–Al nearest across (its joined cell's furthest atom, of Al, moved 0.39 Å)"], "bonding": "shortest distance across 1.81 Å (O–Al, the film's atom first); contacts within 1.17 times their covalent radii and 0.7 Å of both atoms' shortest: O–Al 2.8 per nm² at 1.81–2.06 Å, O–Cr 3.7 per nm² at 2.31 Å, Nb–Cr 5.6 per nm² at 2.48–2.69 Å", "structure": {"cell_A": [[8.473, 0.0, 0.0], [0.0, 12.603, 0.0], [0.0, 0.0, 38.4]], "symbols": "Al Cr Cr C C Cr Cr Al Cr Cr Al C C Cr Cr Al Cr Cr Al C C Cr Cr Al Cr Cr Al C C Cr Cr Al Cr Cr Al C C Cr Cr Al Al Cr Cr C C Cr Cr Al Cr Cr Al C C Cr Cr Al Cr Cr Al C C Cr Cr Al Cr Cr Al C C Cr Cr Al Cr Cr Al C C Cr Cr Al Al Cr Cr C C Cr Cr Al Cr Cr Al C C Cr Cr Al Cr Cr Al C C Cr Cr Al Cr Cr Al C C Cr Cr Al Cr Cr Al C C Cr Cr Al Ba O O O Nb Nb Nb O Nb O O O Nb Nb Nb O O Ba O O O Nb Nb Nb O Nb O O O Nb Nb Nb O O Ba O O O Nb Nb Nb O Nb O O O Nb Nb Nb O O Ba O O O Nb Nb Nb O Nb O O O Nb Nb Nb O O Ba O O O Nb Nb Nb O Nb O O O Nb Nb Nb O O Ba O O O Nb Nb Nb O Nb O O O Nb Nb Nb O O", "substrate_atoms": 120, "positions_from_the_learned_potential_A": [[0.0, 9.45, 6.95], [1.41, 7.42, 7.84], [1.41, 11.49, 7.85], [8.47, 0.09, 8.29], [0.0, 6.22, 8.29], [1.41, 5.28, 9.24], [1.41, 1.02, 9.24], [1.41, 9.45, 9.31], [0.0, 7.34, 10.03], [0.0, 11.56, 10.03], [8.47, 3.15, 9.91], [1.41, 0.04, 10.85], [1.41, 6.26, 10.85], [2.83, 5.21, 11.67], [2.83, 1.1, 11.67], [2.82, 9.45, 11.68], [1.41, 7.36, 12.47], [1.41, 11.54, 12.47], [1.41, 3.15, 12.45], [0.0, 0.0, 13.27], [0.0, 6.3, 13.27], [1.41, 5.24, 14.08], [1.41, 1.07, 14.08], [1.4, 9.45, 14.11], [0.0, 7.41, 14.88], [0.0, 11.51, 14.88], [0.0, 3.15, 14.85], [1.4, 12.57, 15.69], [1.4, 6.34, 15.69], [2.81, 5.27, 16.5], [2.83, 1.03, 16.49], [2.77, 9.46, 16.62], [1.37, 7.29, 17.31], [1.38, 11.64, 17.31], [1.43, 3.15, 17.21], [0.0, 12.56, 18.34], [8.47, 6.33, 18.31], [1.51, 5.24, 18.87], [1.5, 1.06, 18.9], [8.47, 3.15, 19.44], [2.83, 9.45, 6.95], [4.24, 7.42, 7.84], [4.24, 11.49, 7.85], [2.82, 0.09, 8.29], [2.83, 6.22, 8.29], [4.24, 5.28, 9.24], [4.24, 1.02, 9.24], [4.24, 9.45, 9.31], [2.82, 7.34, 10.03], [2.83, 11.56, 10.03], [2.82, 3.15, 9.91], [4.24, 0.04, 10.85], [4.24, 6.26, 10.85], [5.65, 5.21, 11.67], [5.65, 1.1, 11.67], [5.65, 9.45, 11.68], [4.24, 7.36, 12.47], [4.24, 11.54, 12.47], [4.24, 3.15, 12.45], [2.82, 0.0, 13.27], [2.82, 6.3, 13.27], [4.24, 5.24, 14.08], [4.24, 1.06, 14.08], [4.23, 9.45, 14.11], [2.81, 7.41, 14.86], [2.81, 11.5, 14.86], [2.81, 3.15, 14.82], [4.24, 12.54, 15.68], [4.24, 6.36, 15.69], [5.66, 5.27, 16.49], [5.65, 1.03, 16.49], [5.7, 9.46, 16.62], [4.24, 7.38, 17.26], [4.24, 11.52, 17.26], [4.24, 3.16, 17.09], [2.83, 12.45, 18.23], [2.82, 6.47, 18.22], [4.24, 5.24, 18.56], [4.24, 1.08, 18.5], [2.97, 3.13, 19.45], [5.65, 9.45, 6.95], [7.06, 7.42, 7.84], [7.06, 11.49, 7.85], [5.65, 0.09, 8.29], [5.65, 6.22, 8.29], [7.06, 5.28, 9.24], [7.06, 1.02, 9.24], [7.06, 9.45, 9.31], [5.65, 7.34, 10.03], [5.65, 11.56, 10.03], [5.65, 3.15, 9.91], [7.06, 0.04, 10.85], [7.06, 6.26, 10.85], [0.0, 5.21, 11.67], [0.0, 1.1, 11.67], [8.47, 9.45, 11.68], [7.06, 7.36, 12.47], [7.06, 11.54, 12.47], [7.06, 3.15, 12.45], [5.65, 0.0, 13.27], [5.65, 6.3, 13.27], [7.07, 5.24, 14.08], [7.07, 1.07, 14.08], [7.07, 9.45, 14.11], [5.66, 7.41, 14.86], [5.66, 11.5, 14.86], [5.66, 3.15, 14.82], [7.07, 12.57, 15.69], [7.08, 6.34, 15.69], [0.0, 5.26, 16.53], [0.0, 1.04, 16.54], [0.0, 9.46, 16.77], [7.1, 7.29, 17.31], [7.1, 11.63, 17.31], [7.04, 3.15, 17.21], [5.65, 12.45, 18.23], [5.65, 6.47, 18.22], [6.96, 5.24, 18.88], [6.97, 1.06, 18.9], [5.51, 3.13, 19.45], [6.36, 3.13, 31.33], [8.47, 1.03, 31.45], [6.36, 1.03, 29.52], [0.0, 3.13, 29.52], [0.01, 1.03, 29.41], [6.36, 1.03, 27.42], [0.01, 3.13, 27.42], [6.36, 3.13, 27.34], [0.0, 1.03, 25.37], [6.36, 1.03, 25.27], [8.47, 3.13, 25.32], [6.35, 3.13, 23.16], [6.28, 1.02, 23.13], [0.0, 3.25, 23.21], [8.47, 0.84, 21.01], [6.38, 0.93, 21.02], [0.0, 3.09, 21.24], [6.36, 11.53, 31.33], [8.47, 9.43, 31.45], [6.36, 9.43, 29.52], [0.0, 11.53, 29.52], [0.01, 9.43, 29.41], [6.36, 9.43, 27.42], [0.01, 11.53, 27.42], [6.36, 11.53, 27.34], [0.0, 9.44, 25.35], [6.36, 9.43, 25.31], [8.47, 11.54, 25.31], [6.36, 11.53, 23.26], [6.32, 9.43, 23.11], [0.0, 11.38, 23.18], [0.0, 9.43, 21.2], [6.36, 9.43, 21.09], [8.47, 11.47, 21.12], [6.36, 7.33, 31.33], [8.47, 5.23, 31.45], [6.36, 5.23, 29.52], [0.0, 7.33, 29.52], [0.01, 5.23, 29.41], [6.36, 5.23, 27.42], [0.01, 7.33, 27.42], [6.36, 7.33, 27.34], [0.0, 5.24, 25.21], [6.36, 5.23, 25.28], [8.47, 7.34, 25.32], [6.35, 7.34, 23.26], [6.46, 5.23, 23.15], [0.01, 7.36, 23.19], [0.01, 5.37, 21.15], [6.37, 5.32, 21.04], [0.0, 7.37, 21.15], [2.12, 3.13, 31.33], [4.24, 1.03, 31.45], [2.12, 1.03, 29.52], [4.24, 3.13, 29.52], [4.24, 1.03, 29.41], [2.12, 1.03, 27.42], [4.24, 3.13, 27.42], [2.12, 3.13, 27.34], [4.24, 1.03, 25.2], [2.12, 1.03, 25.27], [4.23, 3.13, 25.28], [2.13, 3.13, 23.16], [2.2, 1.02, 23.13], [4.24, 3.0, 23.15], [4.24, 0.89, 21.04], [2.09, 0.93, 21.02], [4.23, 3.18, 21.06], [2.12, 11.53, 31.33], [4.24, 9.43, 31.45], [2.12, 9.43, 29.52], [4.24, 11.53, 29.52], [4.24, 9.43, 29.41], [2.12, 9.43, 27.42], [4.24, 11.53, 27.42], [2.12, 11.53, 27.34], [4.24, 9.42, 25.31], [2.12, 9.43, 25.3], [4.23, 11.53, 25.3], [2.11, 11.52, 23.26], [2.15, 9.43, 23.11], [4.24, 11.49, 23.15], [4.24, 9.44, 21.17], [2.11, 9.43, 21.09], [4.23, 11.49, 21.09], [2.12, 7.33, 31.33], [4.24, 5.23, 31.45], [2.12, 5.23, 29.52], [4.24, 7.33, 29.52], [4.24, 5.23, 29.41], [2.12, 5.23, 27.42], [4.24, 7.33, 27.42], [2.12, 7.33, 27.34], [4.24, 5.23, 25.36], [2.12, 5.23, 25.28], [4.23, 7.33, 25.3], [2.13, 7.34, 23.26], [2.02, 5.23, 23.15], [4.24, 7.46, 23.15], [4.24, 5.42, 20.86], [2.11, 5.33, 21.05], [4.24, 7.39, 21.08]], "relaxed_positions_A": [[0.0, 9.45, 6.95], [1.41, 7.42, 7.84], [1.41, 11.49, 7.85], [8.47, 0.09, 8.29], [0.0, 6.22, 8.29], [1.41, 5.28, 9.24], [1.41, 1.02, 9.24], [1.41, 9.45, 9.31], [0.0, 7.34, 10.03], [0.0, 11.56, 10.03], [8.47, 3.15, 9.91], [1.41, 0.04, 10.85], [1.41, 6.26, 10.85], [2.83, 5.21, 11.67], [2.83, 1.1, 11.67], [2.82, 9.45, 11.68], [1.41, 7.36, 12.47], [1.41, 11.54, 12.47], [1.41, 3.15, 12.45], [0.0, 0.0, 13.27], [0.0, 6.3, 13.27], [1.41, 5.25, 14.09], [1.41, 1.06, 14.1], [1.4, 9.45, 14.13], [0.0, 7.38, 14.89], [0.0, 11.52, 14.89], [0.0, 3.15, 14.87], [1.4, 12.57, 15.73], [1.4, 6.34, 15.73], [2.82, 5.26, 16.48], [2.82, 1.04, 16.48], [2.78, 9.45, 16.7], [1.38, 7.29, 17.36], [1.39, 11.61, 17.36], [1.47, 3.15, 17.24], [0.0, 12.59, 18.35], [8.47, 6.32, 18.36], [1.5, 5.21, 18.89], [1.5, 1.09, 18.89], [8.47, 3.15, 19.47], [2.83, 9.45, 6.95], [4.24, 7.42, 7.84], [4.24, 11.49, 7.85], [2.82, 0.09, 8.29], [2.83, 6.22, 8.29], [4.24, 5.28, 9.24], [4.24, 1.02, 9.24], [4.24, 9.45, 9.31], [2.82, 7.34, 10.03], [2.83, 11.56, 10.03], [2.82, 3.15, 9.91], [4.24, 0.04, 10.85], [4.24, 6.26, 10.85], [5.65, 5.21, 11.67], [5.65, 1.1, 11.67], [5.65, 9.45, 11.68], [4.24, 7.36, 12.47], [4.24, 11.54, 12.47], [4.24, 3.15, 12.45], [2.82, 0.0, 13.27], [2.82, 6.3, 13.27], [4.24, 5.25, 14.09], [4.24, 1.05, 14.09], [4.24, 9.45, 14.15], [2.81, 7.39, 14.87], [2.81, 11.51, 14.87], [2.81, 3.15, 14.83], [4.24, 12.54, 15.71], [4.24, 6.36, 15.71], [5.65, 5.26, 16.48], [5.65, 1.04, 16.48], [5.69, 9.45, 16.7], [4.24, 7.36, 17.31], [4.24, 11.54, 17.31], [4.24, 3.15, 17.1], [2.83, 12.48, 18.25], [2.83, 6.43, 18.24], [4.24, 5.19, 18.59], [4.24, 1.11, 18.58], [2.97, 3.15, 19.54], [5.65, 9.45, 6.95], [7.06, 7.42, 7.84], [7.06, 11.49, 7.85], [5.65, 0.09, 8.29], [5.65, 6.22, 8.29], [7.06, 5.28, 9.24], [7.06, 1.02, 9.24], [7.06, 9.45, 9.31], [5.65, 7.34, 10.03], [5.65, 11.56, 10.03], [5.65, 3.15, 9.91], [7.06, 0.04, 10.85], [7.06, 6.26, 10.85], [0.0, 5.21, 11.67], [0.0, 1.1, 11.67], [8.47, 9.45, 11.68], [7.06, 7.36, 12.47], [7.06, 11.54, 12.47], [7.06, 3.15, 12.45], [5.65, 0.0, 13.27], [5.65, 6.3, 13.27], [7.07, 5.25, 14.09], [7.07, 1.06, 14.1], [7.07, 9.45, 14.13], [5.66, 7.39, 14.87], [5.66, 11.51, 14.87], [5.67, 3.15, 14.83], [7.07, 12.57, 15.73], [7.07, 6.34, 15.73], [0.0, 5.23, 16.54], [0.0, 1.07, 16.54], [0.0, 9.45, 16.76], [7.09, 7.29, 17.36], [7.09, 11.62, 17.36], [7.01, 3.15, 17.24], [5.64, 12.48, 18.25], [5.64, 6.43, 18.25], [6.97, 5.21, 18.9], [6.97, 1.09, 18.9], [5.51, 3.15, 19.54], [6.36, 3.15, 31.37], [8.47, 1.05, 31.49], [6.36, 1.06, 29.56], [0.0, 3.15, 29.56], [0.01, 1.05, 29.45], [6.36, 1.05, 27.46], [0.01, 3.15, 27.46], [6.36, 3.15, 27.38], [0.0, 1.05, 25.29], [6.36, 1.05, 25.33], [8.48, 3.15, 25.35], [6.35, 3.15, 23.21], [6.37, 1.03, 23.19], [0.0, 3.15, 23.24], [8.48, 0.88, 21.11], [6.37, 0.95, 21.12], [0.0, 3.15, 21.28], [6.36, 11.56, 31.37], [8.47, 9.45, 31.49], [6.36, 9.46, 29.56], [0.0, 11.56, 29.56], [0.01, 9.46, 29.45], [6.36, 9.45, 27.46], [0.01, 11.55, 27.46], [6.36, 11.55, 27.38], [0.0, 9.45, 25.35], [6.36, 9.45, 25.34], [8.48, 11.55, 25.36], [6.36, 11.54, 23.3], [6.36, 9.45, 23.15], [0.0, 11.5, 23.24], [0.0, 9.45, 21.21], [6.36, 9.46, 21.15], [8.48, 11.5, 21.19], [6.36, 7.36, 31.37], [8.47, 5.25, 31.49], [6.36, 5.26, 29.56], [0.0, 7.35, 29.56], [0.01, 5.25, 29.45], [6.36, 5.25, 27.46], [0.01, 7.35, 27.46], [6.36, 7.35, 27.38], [0.0, 5.25, 25.29], [6.36, 5.25, 25.33], [8.48, 7.35, 25.36], [6.36, 7.36, 23.29], [6.37, 5.27, 23.19], [0.0, 7.4, 23.24], [0.0, 5.43, 21.11], [6.37, 5.36, 21.12], [0.0, 7.41, 21.19], [2.12, 3.15, 31.37], [4.23, 1.05, 31.49], [2.12, 1.06, 29.56], [4.24, 3.15, 29.56], [4.24, 1.05, 29.45], [2.12, 1.05, 27.46], [4.24, 3.15, 27.46], [2.12, 3.15, 27.38], [4.24, 1.06, 25.29], [2.12, 1.05, 25.33], [4.24, 3.15, 25.33], [2.13, 3.15, 23.21], [2.11, 1.03, 23.19], [4.24, 3.15, 23.22], [4.24, 0.88, 21.08], [2.11, 0.95, 21.12], [4.24, 3.15, 21.15], [2.12, 11.56, 31.37], [4.23, 9.45, 31.49], [2.12, 9.46, 29.56], [4.24, 11.56, 29.56], [4.24, 9.46, 29.45], [2.12, 9.45, 27.46], [4.24, 11.55, 27.46], [2.12, 11.55, 27.38], [4.24, 9.45, 25.35], [2.12, 9.45, 25.34], [4.24, 11.56, 25.35], [2.12, 11.54, 23.3], [2.12, 9.45, 23.15], [4.24, 11.51, 23.25], [4.24, 9.45, 21.2], [2.12, 9.45, 21.15], [4.24, 11.51, 21.18], [2.12, 7.36, 31.37], [4.23, 5.25, 31.49], [2.12, 5.26, 29.56], [4.24, 7.35, 29.56], [4.24, 5.25, 29.45], [2.12, 5.25, 27.46], [4.24, 7.35, 27.46], [2.12, 7.35, 27.38], [4.24, 5.24, 25.29], [2.12, 5.25, 25.33], [4.24, 7.35, 25.35], [2.12, 7.36, 23.29], [2.11, 5.27, 23.19], [4.24, 7.4, 23.24], [4.24, 5.42, 21.05], [2.11, 5.36, 21.12], [4.24, 7.4, 21.17]], "largest_force_eV_per_A": 0.104}, "run_times": ["structure search with the learned potential PET-MAD and D3 (222 atoms): 373 s on 16 vCPUs (Intel Xeon).", "r²SCAN+rVV10 relaxation of a slab in our DFT code, 5 runs (102 to 222 atoms): 64 to 1,498 s each on 16 vCPUs (AMD EPYC).", "r²SCAN+rVV10 single point of a slab in our DFT code, 2 runs (222 atoms): 298 to 484 s each on 60 vCPUs (Intel Xeon).", "r²SCAN+rVV10 single point of a slab in our DFT code, 3 runs (102 to 120 atoms): 55 to 151 s each on 16 vCPUs (AMD EPYC)."]}